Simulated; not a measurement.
{"formula": "LiPr2(CN2)2F3", "space_group": "C2/c", "property": "infrared spectrum", "method": {"name": "r²SCAN, from the harmonic vibrations at Γ and the Born charges", "program": "our DFT code", "known_error": "In our tests of r²SCAN on 200 measured infrared and Raman lines of 41 crystals, half of the frequencies were within 1.6% and nine in ten within 7%, soft ones worst, but no intensity was compared with a measurement; none of those tests used our PAW files with 4f in the core."}, "notes": ["By symmetry, the optical modes are 17Ag + 19Bg, seen in Raman spectra alone; and 16Au + 17Bu, seen in infrared spectra alone.", "Only a few kinds of bond are examined in naming a mode's motion, so it may also stretch others.", "The lines are at their harmonic, transverse frequencies. Stability away from Γ wasn't calculated. Intensities are areas, averaged over directions and for a mole of the formula as it's written. A relative one has the largest as 100, and is null where symmetry forbids the line. Brackets give the direction of the field that is absorbed. Only the main shares of the kinetic energy are given.", "The remaining notes are on the crystal's structure and ground state.", "Pr is calculated as trivalent, with its 4f electrons held in the core, so their moment and levels are left out. Its PAW file is pslibrary's, regenerated with an added f projector that was set by agreement with VASP.", "Pr's filled 4f level can really lie above the anions' bands, and narrow the gap greatly.", "The gap in r²SCAN is usually too narrow, unless a real 4f level lies inside it."], "structure": {"cell": {"a": 11.631, "b": 6.591, "c": 8.531, "beta": 115.26}, "sites": [["Li", "4e", 0, 0.0947, 0.25], ["Pr", "8f", 0.2133, 0.4953, 0.3322], ["C", "8f", 0.0241, 0.2504, 0.9528], ["N", "8f", 0.086, 0.2017, 0.6331], ["N", "8f", 0.1364, 0.2997, 0.0362], ["F", "4e", 0, 0.3929, 0.25], ["F", "8f", 0.1862, 0.1227, 0.3654]], "relaxed_in": "r²SCAN", "starting_structure": "a calculated one from the Materials Project"}, "values": {"infrared_active_lines": 33, "strongest_line_cm-1": 2074, "its_intensity_km_per_mol": 6949, "total_intensity_km_per_mol": 10958, "highest_polar_longitudinal_frequency_cm-1": 2197, "lines": [{"frequency_cm-1": 99, "symmetry": "Bg", "relative_intensity": null, "raman_active": true, "kinetic_energy": "Pr 81%"}, {"frequency_cm-1": 110, "symmetry": "Ag", "relative_intensity": null, "raman_active": true, "kinetic_energy": "Pr 85%"}, {"frequency_cm-1": 113, "symmetry": "Ag", "relative_intensity": null, "raman_active": true, "kinetic_energy": "Pr 86%"}, {"frequency_cm-1": 128, "symmetry": "Ag", "relative_intensity": null, "raman_active": true, "kinetic_energy": "Pr 68%"}, {"frequency_cm-1": 134, "symmetry": "Bu (⊥ b)", "relative_intensity": 3, "raman_active": false, "kinetic_energy": "Pr 32%, Li 31%, N 27%"}, {"frequency_cm-1": 135, "symmetry": "Bg", "relative_intensity": null, "raman_active": true, "kinetic_energy": "Pr 51%, Li 29%, N 15%"}, {"frequency_cm-1": 135, "symmetry": "Au (∥ b)", "relative_intensity": 0, "raman_active": false, "kinetic_energy": "Pr 81%"}, {"frequency_cm-1": 142, "symmetry": "Au (∥ b)", "relative_intensity": 0, "raman_active": false, "kinetic_energy": "Pr 67%"}, {"frequency_cm-1": 151, "symmetry": "Au (∥ b)", "relative_intensity": 0, "raman_active": false, "kinetic_energy": "Pr 35%, N 29%, F 28%"}, {"frequency_cm-1": 155, "symmetry": "Bg", "relative_intensity": null, "raman_active": true, "kinetic_energy": "F 53%, Pr 25%"}, {"frequency_cm-1": 162, "symmetry": "Bu (⊥ b)", "relative_intensity": 0, "raman_active": false, "kinetic_energy": "Pr 48%, Li 27%"}, {"frequency_cm-1": 164, "symmetry": "Bg", "relative_intensity": null, "raman_active": true, "kinetic_energy": "Pr 86%"}, {"frequency_cm-1": 166, "symmetry": "Bu (⊥ b)", "relative_intensity": 3, "raman_active": false, "kinetic_energy": "Pr 38%, N 24%, F 22%"}, {"frequency_cm-1": 181, "symmetry": "Ag", "relative_intensity": null, "raman_active": true, "kinetic_energy": "N 43%, Pr 28%, F 20%"}, {"frequency_cm-1": 187, "symmetry": "Bg", "relative_intensity": null, "raman_active": true, "kinetic_energy": "N 51%, F 18%"}, {"frequency_cm-1": 197, "symmetry": "Bu (⊥ b)", "relative_intensity": 0, "raman_active": false, "kinetic_energy": "F 65%, Li 24%"}, {"frequency_cm-1": 207, "symmetry": "Bg", "relative_intensity": null, "raman_active": true, "kinetic_energy": "N 29%, F 28%, Pr 25%"}, {"frequency_cm-1": 210, "symmetry": "Au (∥ b)", "relative_intensity": 8, "raman_active": false, "kinetic_energy": "F 38%, Pr 29%, N 22%"}, {"frequency_cm-1": 214, "symmetry": "Bu (⊥ b)", "relative_intensity": 3, "raman_active": false, "kinetic_energy": "N 50%, F 21%, C 18%", "motion": "shifts CN₂ groups"}, {"frequency_cm-1": 221, "symmetry": "Bg", "relative_intensity": null, "raman_active": true, "kinetic_energy": "F 44%, N 40%"}, {"frequency_cm-1": 222, "symmetry": "Ag", "relative_intensity": null, "raman_active": true, "kinetic_energy": "F 58%, N 34%", "motion": "stretches Pr–F"}, {"frequency_cm-1": 229, "symmetry": "Ag", "relative_intensity": null, "raman_active": true, "kinetic_energy": "F 42%, N 34%"}, {"frequency_cm-1": 231, "symmetry": "Au (∥ b)", "relative_intensity": 0, "raman_active": false, "kinetic_energy": "N 78%", "motion": "turns CN₂ groups"}, {"frequency_cm-1": 238, "symmetry": "Bu (⊥ b)", "relative_intensity": 10, "raman_active": false, "kinetic_energy": "N 49%, Pr 20%, C 17%", "motion": "shifts CN₂ groups"}, {"frequency_cm-1": 238, "symmetry": "Ag", "relative_intensity": null, "raman_active": true, "kinetic_energy": "N 53%, C 19%", "motion": "shifts CN₂ groups"}, {"frequency_cm-1": 240, "symmetry": "Au (∥ b)", "relative_intensity": 1, "raman_active": false, "kinetic_energy": "F 68%, N 19%", "motion": "stretches Pr–F"}, {"frequency_cm-1": 246, "symmetry": "Bu (⊥ b)", "relative_intensity": 4, "raman_active": false, "kinetic_energy": "F 64%, N 16%", "motion": "stretches Pr–F"}, {"frequency_cm-1": 250, "symmetry": "Bg", "relative_intensity": null, "raman_active": true, "kinetic_energy": "N 44%, F 28%, C 17%", "motion": "shifts CN₂ groups"}, {"frequency_cm-1": 250, "symmetry": "Ag", "relative_intensity": null, "raman_active": true, "kinetic_energy": "N 37%, F 31%, C 18%"}, {"frequency_cm-1": 260, "symmetry": "Au (∥ b)", "relative_intensity": 1, "raman_active": false, "kinetic_energy": "N 47%, F 19%, C 19%", "motion": "shifts CN₂ groups"}, {"frequency_cm-1": 267, "symmetry": "Bg", "relative_intensity": null, "raman_active": true, "kinetic_energy": "F 63%"}, {"frequency_cm-1": 271, "symmetry": "Au (∥ b)", "relative_intensity": 0, "raman_active": false, "kinetic_energy": "N 41%, F 27%, Li 19%"}, {"frequency_cm-1": 274, "symmetry": "Bu (⊥ b)", "relative_intensity": 3, "raman_active": false, "kinetic_energy": "F 45%, N 41%"}, {"frequency_cm-1": 282, "symmetry": "Au (∥ b)", "relative_intensity": 0, "raman_active": false, "kinetic_energy": "N 37%, F 30%, Li 28%"}, {"frequency_cm-1": 289, "symmetry": "Ag", "relative_intensity": null, "raman_active": true, "kinetic_energy": "N 67%"}, {"frequency_cm-1": 292, "symmetry": "Ag", "relative_intensity": null, "raman_active": true, "kinetic_energy": "N 48%, Li 22%, F 16%"}, {"frequency_cm-1": 296, "symmetry": "Bg", "relative_intensity": null, "raman_active": true, "kinetic_energy": "F 50%, N 27%"}, {"frequency_cm-1": 300, "symmetry": "Bu (⊥ b)", "relative_intensity": 3, "raman_active": false, "kinetic_energy": "F 46%, N 39%", "motion": "stretches Pr–F"}, {"frequency_cm-1": 305, "symmetry": "Ag", "relative_intensity": null, "raman_active": true, "kinetic_energy": "F 63%, N 21%"}, {"frequency_cm-1": 307, "symmetry": "Bu (⊥ b)", "relative_intensity": 3, "raman_active": false, "kinetic_energy": "F 63%, N 23%", "motion": "stretches Pr–F"}, {"frequency_cm-1": 313, "symmetry": "Au (∥ b)", "relative_intensity": 3, "raman_active": false, "kinetic_energy": "F 39%, N 28%, Li 27%"}, {"frequency_cm-1": 316, "symmetry": "Bg", "relative_intensity": null, "raman_active": true, "kinetic_energy": "N 54%, F 29%, C 16%"}, {"frequency_cm-1": 324, "symmetry": "Bg", "relative_intensity": null, "raman_active": true, "kinetic_energy": "N 66%, F 20%", "motion": "turns CN₂ groups"}, {"frequency_cm-1": 337, "symmetry": "Ag", "relative_intensity": null, "raman_active": true, "kinetic_energy": "F 61%, N 22%", "motion": "stretches Pr–F"}, {"frequency_cm-1": 339, "symmetry": "Au (∥ b)", "relative_intensity": 0, "raman_active": false, "kinetic_energy": "F 66%, N 23%"}, {"frequency_cm-1": 339, "symmetry": "Bu (⊥ b)", "relative_intensity": 0, "raman_active": false, "kinetic_energy": "N 67%, F 23%", "motion": "turns CN₂ groups"}, {"frequency_cm-1": 349, "symmetry": "Bg", "relative_intensity": null, "raman_active": true, "kinetic_energy": "F 58%, N 19%", "motion": "stretches Pr–F"}, {"frequency_cm-1": 363, "symmetry": "Ag", "relative_intensity": null, "raman_active": true, "kinetic_energy": "F 65%, N 26%"}, {"frequency_cm-1": 389, "symmetry": "Bu (⊥ b)", "relative_intensity": 3, "raman_active": false, "kinetic_energy": "Li 77%, F 18%"}, {"frequency_cm-1": 392, "symmetry": "Au (∥ b)", "relative_intensity": 0, "raman_active": false, "kinetic_energy": "N 46%, F 37%"}, {"frequency_cm-1": 392, "symmetry": "Bg", "relative_intensity": null, "raman_active": true, "kinetic_energy": "Li 54%, F 40%", "motion": "stretches Pr–F"}, {"frequency_cm-1": 436, "symmetry": "Bu (⊥ b)", "relative_intensity": 0, "raman_active": false, "kinetic_energy": "F 72%, N 23%", "motion": "stretches Pr–F"}, {"frequency_cm-1": 441, "symmetry": "Bg", "relative_intensity": null, "raman_active": true, "kinetic_energy": "F 55%, N 21%, Li 18%", "motion": "stretches Pr–F"}, {"frequency_cm-1": 646, "symmetry": "Bu (⊥ b)", "relative_intensity": 0, "raman_active": false, "kinetic_energy": "C 67%, N 32%", "motion": "bends CN₂ groups"}, {"frequency_cm-1": 651, "symmetry": "Bg", "relative_intensity": null, "raman_active": true, "kinetic_energy": "C 67%, N 33%", "motion": "bends CN₂ groups"}, {"frequency_cm-1": 653, "symmetry": "Au (∥ b)", "relative_intensity": 0, "raman_active": false, "kinetic_energy": "C 68%, N 32%", "motion": "bends CN₂ groups"}, {"frequency_cm-1": 659, "symmetry": "Ag", "relative_intensity": null, "raman_active": true, "kinetic_energy": "C 67%, N 33%", "motion": "bends CN₂ groups"}, {"frequency_cm-1": 676, "symmetry": "Bu (⊥ b)", "relative_intensity": 0, "raman_active": false, "kinetic_energy": "C 67%, N 33%", "motion": "bends CN₂ groups"}, {"frequency_cm-1": 686, "symmetry": "Au (∥ b)", "relative_intensity": 0, "raman_active": false, "kinetic_energy": "C 65%, N 35%", "motion": "bends CN₂ groups"}, {"frequency_cm-1": 687, "symmetry": "Bg", "relative_intensity": null, "raman_active": true, "kinetic_energy": "C 65%, N 34%", "motion": "bends CN₂ groups"}, {"frequency_cm-1": 689, "symmetry": "Ag", "relative_intensity": null, "raman_active": true, "kinetic_energy": "C 66%, N 34%", "motion": "bends CN₂ groups"}, {"frequency_cm-1": 1320, "symmetry": "Au (∥ b)", "relative_intensity": 0, "raman_active": false, "kinetic_energy": "N 100%", "motion": "stretches C–N symmetrically"}, {"frequency_cm-1": 1320, "symmetry": "Bu (⊥ b)", "relative_intensity": 0, "raman_active": false, "kinetic_energy": "N 100%", "motion": "stretches C–N symmetrically"}, {"frequency_cm-1": 1321, "symmetry": "Bg", "relative_intensity": null, "raman_active": true, "kinetic_energy": "N 100%", "motion": "stretches C–N symmetrically"}, {"frequency_cm-1": 1326, "symmetry": "Ag", "relative_intensity": null, "raman_active": true, "kinetic_energy": "N 100%", "motion": "stretches C–N symmetrically"}, {"frequency_cm-1": 2065, "symmetry": "Ag", "relative_intensity": null, "raman_active": true, "kinetic_energy": "C 71%, N 29%", "motion": "stretches C–N antisymmetrically"}, {"frequency_cm-1": 2073, "symmetry": "Bg", "relative_intensity": null, "raman_active": true, "kinetic_energy": "C 71%, N 29%", "motion": "stretches C–N antisymmetrically"}, {"frequency_cm-1": 2074, "symmetry": "Bu (⊥ b)", "relative_intensity": 100, "raman_active": false, "kinetic_energy": "C 71%, N 29%", "motion": "stretches C–N antisymmetrically"}, {"frequency_cm-1": 2096, "symmetry": "Au (∥ b)", "relative_intensity": 4, "raman_active": false, "kinetic_energy": "C 70%, N 30%", "motion": "stretches C–N antisymmetrically"}]}, "ground_state": {"method": "r²SCAN", "program": "our DFT code", "energy_above_hull_meV_per_atom": 0, "magnetic_order_without_4f_moments": "none"}, "notes_on_the_results": {"notes": ["The Born charges, as means over directions and each element's atoms, are 1.17 for Li, 4.15 for Pr, 1.57 for C, −2.10 for N and −1.40 for F. A line's dipole needn't follow from the mean Born charges, since their principal values run from −0.09 to 4.77 for C, from −3.88 to −0.81 for N and from −2.04 to −0.91 for F."]}, "run_times": {"this_property": ["Our DFT code, r²SCAN DFPT Γ-point phonons, permittivity and Born charges with their ground state (24 atoms, 30 k-points, 240-point k-mesh for the field's response in a reduced basis): 13 min on 16 vCPUs (AMD EPYC)."]}}